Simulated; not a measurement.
{"formula": "Cr5Ir6Ga", "space_group": "Immm", "property": "relaxed structure and formation energy", "method": {"name": "r²SCAN", "program": "dft", "known_error": "On magnetic metals in our tests, it missed measured formation enthalpies by 0.08 eV per atom and volumes by 2% on average. Its competing phases and elements may have used any of our builds. Put on one zero, their energies agreed within 0.13 meV per atom in nine of ten, but about one magnetic run in fifty ended in another state."}, "notes": ["A learned potential took the relaxation's first steps, and DFT finished it. No distortion of lower symmetry was looked for, except any that an order of spins or orbitals brings, so the crystal may be unstable against one.", "The values with spin–orbit coupling rest on a further run, with no atom moved and the spins started along c. All the others leave it out.", "The hull is built from a list of measured and predicted phases of these elements, in the same method. Most of those were relaxed by a learned potential and then loosely by DFT, which in a few left the potential's cell as it was.", "In our tests the cohesive energies of 22 transition metals missed by 0.4 eV per atom on average, and a compound carries its elements' errors in proportion.", "The states at the Fermi level are averaged over about 0.1 eV.", "A label such as Cr1 counts that element's sites, in the structure's order.", "The formation energy is relative to antiferromagnetic bcc Cr, fcc Ir and α-Ga.", "Our list of phases has no other structure of this formula, so none was compared.", "r²SCAN puts the magnetic metals Cr, Fe and Co too low in energy beside many of their compounds, so one that has been made can seem unstable, most of all where that element is among its competing phases. In our tests, the formation energies of CoSb, Co₂P, Zr₂Co, HfCo₂, FeGe, FeSi and Cr₃Si lay about 0.1 to 0.2 eV per atom above measured ones, but those of Pt's alloys with Cr or Fe (CrPt₃, FePt, FePt₃ and Fe₃Pt) lay about as far below.", "r²SCAN can give a metal moments that are too large, or that the real one lacks, and can choose the wrong order.", "r²SCAN's large moments on Cr made several metals' volumes over 5% too large in our tests."], "values": {"formation_energy_eV_per_atom": -0.287, "energy_above_hull_meV_per_atom": 0, "cohesive_energy_eV_per_atom": 5.54, "band_gap_eV": 0.0, "states_at_fermi_level_per_eV_per_atom": 0.87, "unenhanced_sommerfeld_coefficient_mJ_per_K2_per_mol_of_atoms": 2.05, "density_g_per_cm3": 15.0, "volume_Å3_per_atom": 13.68, "magnetic_order": "antiferromagnetic", "kind_of_order_is_decided_in_this_method": true, "net_moment_μB_per_formula_unit": 0.0, "formation_energy_with_spin_orbit_eV_per_atom": -0.283, "band_gap_with_spin_orbit_eV": 0.0, "states_at_fermi_level_with_spin_orbit_per_eV_per_atom": 0.88, "dimensions_of_bonding": 3, "is_polar": false, "nearest_neighbours_Å": {"Cr–Ir": 2.56, "Ir–Ga": 2.58}, "neighbours": {"Cr1": "8 Ir (4 at 2.69 and 4 at 2.71 Å) and 4 Cr at 2.70 Å [cuboctahedron]", "Cr2": "8 Ir (2 at 2.56, 4 at 2.62 and 2 at 2.71 Å), 2 Cr at 2.73 Å and 2 Ga at 2.88 Å [cuboctahedron]", "Cr3": "8 Ir (2 at 2.64, 4 at 2.68 and 2 at 2.69 Å) and 4 Cr (2 at 2.70 and 2 at 2.73 Å) [cuboctahedron]", "Ir1": "2 Ga at 2.58 Å, 6 Cr (2 at 2.64 and 4 at 2.71 Å) and 4 Ir at 2.78 Å [cuboctahedron]", "Ir2": "7 Cr at 2.56 to 2.69 Å, 1 Ga at 2.62 Å and 4 Ir (2 at 2.76 and 2 at 2.78 Å) [cuboctahedron]", "Ga": "8 Ir (4 at 2.58 and 4 at 2.62 Å) and 4 Cr at 2.88 Å [cuboctahedron]"}, "shortest_distances_of_other_pairs_Å": {"Ga–Ga": 3.92}, "lowest_mixture_of_other_formulas": [{"formula": "CrIr", "space_group": "Pmma", "share_of_atoms": 0.8, "formation_energy_eV_per_atom": -0.249, "structure_is_by_analogy": true}, {"formula": "Ir3Ga5", "space_group": "P-4n2", "share_of_atoms": 0.133, "formation_energy_eV_per_atom": -0.517, "structure_is_from": "the Materials Project"}, {"formula": "CrIr3", "space_group": "Pm-3m", "share_of_atoms": 0.067, "formation_energy_eV_per_atom": -0.249, "structure_is_from": "the Materials Project"}], "energy_above_that_mixture_meV_per_atom": -1}, "structure": {"cell": {"a": 3.915, "b": 7.127, "c": 11.767}, "sites": [["Cr", "2a", 0, 0, 0], ["Cr", "4i", 0, 0, 0.3199], ["Cr", "4j", 0.5, 0, 0.1579], ["Ir", "4h", 0, 0.2361, 0.5], ["Ir", "8l", 0, 0.257, 0.1673], ["Ga", "2d", 0.5, 0, 0.5]], "relaxed_in": "r²SCAN", "before_relaxation": {"source": "a calculated one from the Alexandria database", "space_group": "Immm", "cell": {"a": 3.839, "b": 7.359, "c": 11.551}, "sites": [["Cr", "2a", 0, 0, 0], ["Cr", "4i", 0, 0, 0.3212], ["Cr", "4j", 0.5, 0, 0.166], ["Ir", "4h", 0, 0.2538, 0.5], ["Ir", "8l", 0, 0.2475, 0.1687], ["Ga", "2d", 0.5, 0, 0.5]]}}, "run_times": {"relaxation_and_ground_state": ["The learned potential PET-OMat, first guess at the structure, which DFT may not use (12 atoms): 9 s on 4 vCPUs (Intel Xeon).", "r²SCAN single point, 2 runs (12 atoms): 23 s (72 k-points, spin-polarised) and 23 s (300 k-points, light settings) on 4 vCPUs (Intel Xeon).", "r²SCAN single point, 37 runs (spin-polarised): from 9 s (12 atoms, 300 k-points, light settings) to 60 s (24 atoms, 180 k-points, light settings) on 16 vCPUs (AMD EPYC), summing to 12 min.", "r²SCAN relaxation, 4 runs (spin-polarised): from 33 s (12 atoms, 240 k-points, 8 steps) to 89 s (24 atoms, 270 k-points, 6 steps) on 16 vCPUs (AMD EPYC), summing to 3.5 min.", "r²SCAN single point with band energies (24 atoms, 270 k-points, bands at 150 k-points, spin-polarised): 90 s on 16 vCPUs (AMD EPYC).", "r²SCAN single point with density of states (24 atoms, 64 k-points, 512-point k-mesh for the density of states, spin-polarised): 32 s on 16 vCPUs (AMD EPYC).", "r²SCAN+SOC single point with density of states (24 atoms, 64 k-points, 512-point k-mesh for the density of states): 1.9 min on 16 vCPUs (AMD EPYC).", "Together these used 5.2 vCPU-hours."]}}